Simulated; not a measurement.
{"formula": "Cu2CoTi3(PO4)6", "space_group": "P1", "property": "band gap", "method": {"name": "HSE06, without phonons or spin–orbit coupling", "program": "dft", "known_error": "In our tests on 44 magnetic insulators of 3d metals, HSE06 missed the measured gap, mostly an edge of absorption, by 0.7 eV on average, and was usually too wide."}, "notes": ["HSE06 can hold up moments and open a false gap in a compound that is really a metal, as many with one d electron or a mixed valence are.", "Coordinates of k are in the reciprocal axes of the conventional cell.", "The remaining notes are on the crystal's structure and ground state.", "r²SCAN binds monovalent Cu in oxides too weakly against divalent Cu and the metal, by about 0.1 eV for each Cu atom in our test against measurement. So it makes Cu₂O unstable against CuO and Cu, though the real one is stable.", "r²SCAN+U can choose the wrong magnetic order, or give one to a crystal that really has none.", "With a U, an order of the d orbitals can distort a crystal far more than it really does."], "caution": "The crystal's structure or ground state is in some doubt; see the notes after the results.", "structure": {"cell": {"a": 8.331, "b": 8.374, "c": 8.571, "alpha": 91.93, "beta": 118.33, "gamma": 118.65}, "sites": [["Cu", "1a", 0, 0, 0], ["Cu", "1a", 0.0025, 0.5006, 0.5032], ["Co", "1a", 0.7191, 0.1378, 0.8581], ["Ti", "1a", 0.295, 0.8622, 0.1522], ["Ti", "1a", 0.2975, 0.3594, 0.6535], ["Ti", "1a", 0.7171, 0.6443, 0.3579], ["P", "1a", 0.2145, 0.9567, 0.7584], ["P", "1a", 0.2176, 0.4485, 0.97], ["P", "1a", 0.4861, 0.7457, 0.5384], ["P", "1a", 0.5299, 0.2543, 0.4728], ["P", "1a", 0.7986, 0.5531, 0.0393], ["P", "1a", 0.8032, 0.046, 0.2567], ["O", "1a", 0.0239, 0.7599, 0.5954], ["O", "1a", 0.0502, 0.2549, 0.9636], ["O", "1a", 0.1812, 0.9551, 0.923], ["O", "1a", 0.1825, 0.4339, 0.7758], ["O", "1a", 0.2002, 0.122, 0.6929], ["O", "1a", 0.2034, 0.6176, 0.0202], ["O", "1a", 0.3048, 0.5857, 0.559], ["O", "1a", 0.3425, 0.0929, 0.2796], ["O", "1a", 0.3679, 0.8096, 0.3814], ["O", "1a", 0.4133, 0.3232, 0.5238], ["O", "1a", 0.4277, 0.9832, 0.8187], ["O", "1a", 0.4473, 0.4998, 0.1203], ["O", "1a", 0.5754, 0.5136, 0.8822], ["O", "1a", 0.5757, 0.0032, 0.1921], ["O", "1a", 0.5788, 0.66, 0.4718], ["O", "1a", 0.6565, 0.1982, 0.6222], ["O", "1a", 0.6763, 0.9019, 0.7264], ["O", "1a", 0.6968, 0.4153, 0.4383], ["O", "1a", 0.8203, 0.89, 0.3369], ["O", "1a", 0.8225, 0.3939, 0.0021], ["O", "1a", 0.8348, 0.0424, 0.0961], ["O", "1a", 0.8358, 0.5851, 0.2349], ["O", "1a", 0.9749, 0.7531, 0.0515], ["O", "1a", 0.9778, 0.2437, 0.4179]], "relaxed_in": "r²SCAN+U (U = 2.3 eV on Co and 1.4 eV on Ti)", "starting_structure": "a calculated one from the Materials Project"}, "values": {"band_gap_eV": 0.71, "gap_type": "direct", "valence_top_at": "zone-boundary point k = (0.5, −0.5, 0)", "conduction_bottom_at": "zone-boundary point k = (0.5, −0.5, 0)", "least_direct_gap_eV": 0.71, "sizes_of_the_largest_moments_within_atomic_spheres_μB": {"Co": 2.6, "Cu": 0.82}}, "ground_state": {"method": "r²SCAN+U", "program": "dft", "energy_above_hull_meV_per_atom": 45, "band_gap_eV": 0.0, "magnetic_order": "ferromagnetic", "kind_of_order_is_decided_in_this_method": false}, "notes_on_the_results": {"notes": ["Both edges belong to the minority spin.", "The structure was relaxed as a metal's, since r²SCAN+U leaves it no gap.", "The remaining notes are on the crystal's structure and ground state.", "The crystal's relaxation began in space group R3 with 36 atoms in the primitive cell, and didn't keep that symmetry.", "The magnetic order is undecided, since the lowest states are too close to rank with confidence.", "The ground state's Fermi level lies about 0.1 eV above a gap of about 0.6 eV, with 1 electron between them for every 36 atoms, and about 0.3 eV below a gap of about 1.5 eV, with 2 holes between them for every 36 atoms.", "The crystal comes out as a metal with its U, which suits insulators: a U favours moments, and an order of charges or orbitals that would open a gap can be missed."]}, "run_times": {"this_property": ["HSE06 single point with band energies, 3 runs (36 atoms, 48 k-points, bands at 7 k-points, spin-polarised): 3.7 to 4.9 min each on 32 vCPUs (AMD EPYC), summing to 13 min.", "PBEsol+U single point, 2 runs (36 atoms, 8 k-points, spin-polarised): 32 to 34 s each on 4 vCPUs (AMD EPYC).", "PBEsol+U search for the lowest filling of the orbitals (36 atoms, 8 k-points, spin-polarised, light settings): 4.2 min on 4 vCPUs (AMD EPYC).", "Together these used 7.3 vCPU-hours."]}}